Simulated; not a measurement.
{"formula": "Sr3CdPtO6", "space_group": "R-3c", "property": "quasiparticle band gap", "method": {"name": "G₀W₀ from r²SCAN, without phonons or spin–orbit coupling, but for the values that name the coupling", "program": "dft", "known_error": "In our tests on nine compounds of Fe, Co, Ni, Ru or Pt without moments, whose gaps are under 3 eV, G₀W₀ from r²SCAN missed the measured gap by 0.25 eV on average, and was usually too wide."}, "notes": ["For the gap with spin–orbit coupling, each band edge is moved as the coupling moves it in r²SCAN.", "Excitons absorb light below this gap: by some tens of meV in a covalent semiconductor, by up to several tenths of an eV in an oxide, and by 1 to 4 eV where molecular ions or separate groups, such as NO₂⁻ or VO₄³⁻, hold them.", "The DFT code gives the quasiparticle levels, and our own scripts extrapolate them in plane waves and k-points and interpolate them onto a denser mesh of k-points.", "Coordinates of k are in the reciprocal axes of the conventional cell."], "structure": {"cell": {"a": 9.637, "c": 11.674}, "sites": [["Sr", "18e", 0.3636, 0, 0.25], ["Cd", "6a", 0, 0, 0.25], ["Pt", "6b", 0, 0, 0], ["O", "36f", 0.0222, 0.1787, 0.3942]], "relaxed_in": "r²SCAN", "starting_structure": "a measured one from the Crystallography Open Database"}, "values": {"band_gap_eV": 3.99, "gap_type": "indirect", "valence_top_at": "zone-boundary point k = (0.5, 0.5, 0)", "conduction_bottom_at": "Γ", "least_direct_gap_eV": 4.18, "least_direct_gap_at": "Γ", "numerical_error_eV": 0.08, "quasiparticle_weight_at_valence_top": 0.77, "quasiparticle_weight_at_conduction_bottom": 0.83, "gap_between_the_same_states_in_r²SCAN_eV": 2.68, "gap_between_the_same_states_with_bare_exchange_eV": 11.6, "band_gap_with_spin_orbit_eV": 3.9, "gap_type_with_spin_orbit": "indirect, but nearly direct", "least_direct_gap_with_spin_orbit_eV": 3.96}, "ground_state": {"method": "r²SCAN", "program": "dft", "energy_above_hull_meV_per_atom": 0, "band_gap_eV": 2.68, "band_gap_with_spin_orbit_eV": 2.6, "magnetic_order": "none"}, "notes_on_the_results": {"notes": ["On 16 k-points, with the screening and the empty bands cut off at 100 eV, G₀W₀'s gap is an unconverged 3.50 eV. Extrapolating the mesh, from 8 and 16 points, changes that by −0.01 eV. Extrapolating the basis, by runs with harder PAW files and cutoffs of up to 260 eV on a coarser mesh, and by a remainder that is fitted to higher cutoffs in small cells, changes it by +0.49 eV. The numerical error is about ±0.08 eV, mostly from the basis."]}, "run_times": {"this_property": ["G₀W₀@r²SCAN quasiparticle energies with their ground state, 3 runs (22 atoms): from 18 s (4 k-points, 815 bands, 100 eV screening cutoff) to 51 s (2×2×2 k-mesh, 815 bands, 100 eV screening cutoff) on 4 vCPUs (Intel Xeon), summing to 1.8 min.", "G₀W₀@r²SCAN quasiparticle energies with their ground state, 2 runs (22 atoms): 22 s (16 k-points, 815 bands, 100 eV screening cutoff) and 33 s (4 k-points, 1,610 bands, 165 eV screening cutoff) on 16 vCPUs (Intel Xeon).", "G₀W₀@r²SCAN quasiparticle energies with their ground state (22 atoms, 4 k-points, 3,084 bands, 260 eV screening cutoff): 38 s on 60 vCPUs (Intel Xeon).", "r²SCAN single point with band energies (22 atoms, 32 k-points, bands at 1 k-point): 13 s on 4 vCPUs (Intel Xeon).", "r²SCAN+SOC single point with band energies (22 atoms, 32 k-points, with a search for the band edges over many further k-points): 27 s on 16 vCPUs (Intel Xeon).", "Together these used 68 vCPU-minutes."]}}